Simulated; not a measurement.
{"formula": "K2LiScF6", "space_group": "Fm-3m", "property": "orbital make-up of the electronic states", "method": {"name": "r²SCAN, with Löwdin's projections of the states", "program": "our DFT code", "known_error": "In our tests on 61 crystals, our DFT code and VASP agreed within 0.05 eV on a centre and 1 point on a share nine times in ten, but another choice of orbitals often changes a share by 10 to 60% of itself, and typically moves a centre by 0.1 eV, or by 0.3 for an early metal's d and 0.7 for a metal's p."}, "notes": ["Our DFT code projects the states on free atoms' orbitals, made orthogonal by Löwdin's method, and our own script averages over energy, so counts and shares are approximate.", "A shell's centre is the mean energy of the middle 80% of its filled states, over all its element's atoms, and its marks are the means around their 10% and 90% points. Its count includes its share of the bonds, so a formally empty shell has one too.", "What a shell has below the lowest energy that is counted, as in the 2s bands of N, O and F, is left out, so its count can be short.", "Energies are from the valence-band top, and states are counted down to −12 eV, or −17 for K 3p. A shell may have gaps between its marks, so its centre is a mean and needn't be a level. Weight in a distant band can pull a mark far out, and the centre too.", "The shares of the highest filled and the lowest empty state are means over any states that are degenerate with them. Those within 0.3 eV can differ, since a flatter band nearby can outweigh that state.", "The rest of the states lies in shells that aren't named, such as most elements' outer s, or in no orbital, as between the atoms. Most metals' empty p shells aren't projected on, so their neighbours' counts and shares take in part of that weight.", "The d shell of Sc is wide enough to take in part of the neighbours' states, so its weight in the filled states can be too high.", "The remaining notes are on the crystal's structure and ground state.", "The gap of a halide in r²SCAN is typically 25 to 35% too narrow, by our tests."], "structure": {"cell": {"a": 8.115}, "sites": [["K", "8c", 0.25, 0.25, 0.25], ["Li", "4a", 0, 0, 0], ["Sc", "4b", 0.5, 0.5, 0.5], ["F", "24e", 0.2523, 0, 0]], "relaxed_in": "r²SCAN", "starting_structure": "a calculated one from the Materials Project"}, "values": {"filled_shells": {"K 3p": {"electrons_per_atom": 6.0, "centre_eV": -9.32, "lower_mark_eV": -9.4, "upper_mark_eV": -9.3}, "Sc 3d": {"electrons_per_atom": 1.1, "centre_eV": -1.76, "lower_mark_eV": -2.3, "upper_mark_eV": -1.2}, "F 2p": {"electrons_per_atom": 5.7, "centre_eV": -1.06, "lower_mark_eV": -2.1, "upper_mark_eV": -0.3}}, "shares_within_0.3_eV_of_the_valence_band_top_percent": {"F 2p": 99, "the rest": 1}, "shares_within_0.3_eV_of_the_conduction_band_bottom_percent": {"Sc 3d": 88, "F 2p": 9, "the rest": 3}, "shares_of_the_highest_filled_state_percent": {"F 2p": 100}, "shares_of_the_lowest_empty_state_percent": {"Sc 3d": 87, "F 2p": 9, "the rest": 4}}, "ground_state": {"method": "r²SCAN", "program": "our DFT code", "energy_above_hull_meV_per_atom": 0, "magnetic_order": "none"}, "notes_on_the_results": {"notes": ["The highest energy at which K 3p holds most of the states is −9.19 eV, and the next band begins 6.60 eV above that."]}, "run_times": {"this_property": ["Our DFT code, r²SCAN single point with density of states (10 atoms, 6×6×6 k-mesh, 12×12×12 k-mesh for the density of states): 5 s on 16 vCPUs (Intel Xeon)."]}}